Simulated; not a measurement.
{"formula": "MnIrGa", "space_group": "Pnma", "property": "altermagnetism and spin splitting", "method": {"name": "r²SCAN", "program": "dft", "known_error": "Its classing of a given order agreed with a second analysis for all 137 antiferromagnets in our tests, so it is as sure as the calculated order and structure."}, "notes": ["In the calculated order, spins are opposed in half of the Mn–Mn pairs at 2.68 Å. The real crystal's pattern can be another.", "The values leave out spin–orbit coupling.", "The remaining notes are on the crystal's structure and ground state.", "A non-collinear magnetic order, of which none was calculated, may be lower.", "r²SCAN can give a metal moments that are too large, or that the real one lacks, and can choose the wrong order.", "r²SCAN's large moments on Mn made several metals' volumes over 5% too large in our tests."], "caution": "The crystal's structure or ground state is in some doubt; see the notes after the results.", "structure": {"cell": {"a": 5.356, "b": 4.078, "c": 7.764}, "sites": [["Mn", "4c", 0.0548, 0.25, 0.2415], ["Ir", "4c", 0.1839, 0.25, 0.575], ["Ga", "4c", 0.1862, 0.25, 0.9064]], "relaxed_in": "r²SCAN", "starting_structure": "a calculated one from the Open Quantum Materials Database"}, "values": {"is_altermagnet": false, "largest_spin_moment_within_a_sphere_μB": 3.74, "best_other_order_less_best_altermagnet_meV_per_magnetic_atom": -17}, "ground_state": {"method": "r²SCAN", "program": "dft", "energy_above_hull_meV_per_atom": 0, "magnetic_order": "antiferromagnetic"}, "notes_on_the_results": {"notes": ["It isn't an altermagnet, since a translation takes one spin's atoms to the other's, which makes the two spins' bands the same at every k-point. Of the orders that were searched, the best altermagnet lies 17 meV per Mn higher. That compares the best order of each sort on the structure and k-points of the search's rougher runs, and so leaves out what each gains by relaxing.", "The remaining notes are on the crystal's structure and ground state.", "In its magnetic order, a distortion strains the crystal by up to 1.1% and shifts atoms by up to 0.03 Å, which is averaged out in the structure that is given."]}}